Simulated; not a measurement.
{"formula": "Ni3N", "space_group": "P6_322", "property": "phonon-limited electrical resistivity", "method": {"name": "Harmonic phonons and their coupling to the electrons by linear response in r²SCAN, without spin–orbit coupling, and then the Boltzmann equation, whose result our own script scales to the converged plasma energy", "program": "dft", "known_error": "In our tests it gave 0.35 to 1.6 times the measured resistivities of 37 compounds, and typically 0.85 times."}, "notes": ["The mesh of phonons stands for a supercell 13 Å wide. The electrons' smearing of 0.4 eV, with which the phonons were calculated, can hide a weak charge-density wave. For the sums over the Fermi surface, the phonons and their coupling were interpolated onto a much denser mesh.", "The resistivity that is given without an axis is the inverse of the conductivity's mean over directions, the mean free path is a mean too, and the plasma energy a root mean square.", "In our tests on 20 superconductors, λ in r²SCAN was typically 1.5 times the value inferred from experiment."], "structure": {"cell": {"a": 4.574, "c": 4.238}, "sites": [["Ni", "6g", 0.329, 0, 0], ["N", "2c", "1/3", "2/3", 0.25]], "relaxed_in": "r²SCAN", "starting_structure": "a calculated one from the Materials Project"}, "values": {"resistivity_300K_microohm_cm": 29, "resistivity_by_axis_300K_microohm_cm": {"a": 43, "c": 17}, "resistivity_rise_300K_percent_per_K": 0.39, "resistivity_77K_microohm_cm": 3.7, "resistivity_of_8nm_wire_along_best_of_three_axes_300K_microohm_cm": 24, "current_weighted_mean_free_path_300K_nm": 6.2, "drude_lifetime_300K_fs": 19, "electronic_thermal_conductivity_by_wiedemann_franz_300K_W_per_m_K": 26, "plasma_energy_eV": 3.0, "plasma_energy_by_axis_eV": {"a": 2.6, "c": 3.8}, "root_mean_square_fermi_speed_1e6_m_per_s": 0.24, "states_of_both_spins_at_fermi_level_per_eV_per_atom": 0.59, "electron_phonon_coupling_lambda": 0.31, "transport_electron_phonon_coupling": 0.29, "phonon_energy_below_which_half_of_the_transport_coupling_lies_meV": 20, "phonon_energy_below_which_half_of_the_resistivity_at_77K_lies_meV": 17}, "measured": ["Measured on Ni3N (hexagonal, P6322): resistivity 75 μΩ cm."], "ground_state": {"method": "r²SCAN", "program": "dft", "energy_above_hull_meV_per_atom": 31, "magnetic_order": "none"}, "notes_on_the_results": {"notes": ["In μΩ cm, the resistivity is 1207 times the transport coupling, λ_tr, over the square of the plasma energy in eV, times 0.90 for how fully 300 K excites the phonons, and times 0.83 for the rest: the current favours the states that scatter least, and the bands change within kT of the Fermi level. The rise with temperature and the value at 77 K are by Ziman's formula, which at 77 K lay 10 to 80% above the full Boltzmann equation in our tests.", "The wire is a square one along c, the best of three directions at right angles, whose walls scatter every electron diffusely. Wires in other directions may differ: in our two tests on cubic metals, they gave up to 7% more in NiAl, and about twice as much in ReO₃.", "The mean free path isn't scaled to the converged plasma energy, and its convergence with the mesh for the Fermi surface wasn't checked. With an eighth of the points on the mesh for the Fermi surface, the resistivity comes out 5% lower, and changes by up to 7% along single directions, and the wire's differs by 17%. The density of states on the mesh for the Fermi surface is 5% above the converged one, so λ is probably about as much too high. The figure that is given for the states at the Fermi level is the converged one, and not the mesh's. The phonons' own mesh wasn't refined. The phonons were calculated directly at none of the wavevectors that would double the primitive cell, so an instability there could be missed."]}, "run_times": {"this_property": ["r²SCAN single point, 2 runs (8 atoms): 6 s (150 k-points) and 16 s (1,452 k-points) on 4 vCPUs (AMD EPYC).", "r²SCAN relaxation (8 atoms, 576 k-points, 4 steps): 16 s on 4 vCPUs (AMD EPYC).", "r²SCAN DFPT electron–phonon coupling with its ground state, Boltzmann resistivity and Eliashberg equations (8 atoms, 9×9×9 k-mesh, 3×3×3 q-mesh, 20×20×20 fine k- and q-mesh): 2.9 h on 60 vCPUs (Intel Xeon).", "Together these used 176 vCPU-hours."]}}